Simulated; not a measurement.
{"formula": "GaN", "space_group": "P6_3mc", "property": "the band gap in LAK, TASK, mTASK or HLE17, semilocal stand-ins for a hybrid", "method": {"name": "a meta-GGA made for gaps, starting from the crystal as relaxed in r²SCAN", "program": "VASP 6.6.1", "settings": {"functional": "LAK"}, "run_in": "LAK", "in_general": "Each meta-GGA is self-consistent on the ground state's structure and magnetic order, without spin–orbit coupling. In our tests against measured gaps, mean errors for s–p semiconductors and wide-gap insulators were: TASK +0.1 and −0.5 eV, mTASK +0.4 and +0.5, LAK −0.2 and −2.4, HLE17 −0.3 and −1.7, and r²SCAN −0.6 and −2.5. All were low for oxides with empty d shells, and TASK averaged −0.7 in oxides and fluorides. VASP gives the levels, and our own scripts find the band edges. Any check in GPAW calls Libxc through a wrapper of our own for LAK and HLE17, and makes some of its PAW files afresh."}, "structure": {"cell": {"a": 3.183, "c": 5.183}, "sites": [["Ga", "2b", "1/3", "2/3", 0], ["N", "2b", "1/3", "2/3", 0.3769]], "relaxed_in": "r²SCAN", "starting_structure": "a calculated one from the Materials Project"}, "values": {"band_gap_in_LAK_in_eV": 2.72, "excess_of_the_least_direct_gap_over_the_band_gap_in_LAK_in_eV": 0}, "notes_on_the_results": {"notes": ["Band gap in LAK, by VASP, on the structure that r²SCAN gave: 2.72 eV, direct, at Γ.", "Band gap in r²SCAN itself, by our DFT code in the ground state: 2.35 eV, direct, at Γ."]}, "run_times": {"this_calculation": ["VASP, LAK ground state and band-edge search (4 atoms, 245 k-points): 67 s on 16 vCPUs (Intel Xeon)."]}}